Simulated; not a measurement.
{"formula": "CaMnSi2O6", "space_group": "C2/c", "property": "infrared spectrum", "method": {"name": "PBEsol+U (U = 3.9 eV on Mn), from the harmonic vibrations at Γ and the Born charges", "program": "dft", "known_error": "In our tests of r²SCAN on 200 measured infrared and Raman lines of 41 crystals, half of the frequencies were within 1.6% and nine in ten within 7%, soft ones worst, but no intensity was compared with a measurement; none of those tests was in PBEsol+U."}, "notes": ["By symmetry, the optical modes are 14Ag + 16Bg, seen in Raman spectra alone; and 13Au + 14Bu, seen in infrared spectra alone.", "The lines are at their harmonic, transverse frequencies. Stability away from Γ wasn't calculated. Only some are described one by one, mostly the strongest. Intensities are areas, averaged over directions and for a mole of the formula as it's written. A relative one has the largest as 100, and is null where symmetry forbids the line. Brackets give the direction of the field that is absorbed. Only the main shares of the kinetic energy are given. A line with no motion named may still stretch bonds.", "The remaining notes are on the crystal's structure and ground state.", "In our tests on oxides of divalent Mn or Ni, the gap in r²SCAN with a U was mostly too narrow, by up to 1.8 eV.", "r²SCAN+U can choose the wrong magnetic order, or give one to a crystal that really has none."], "values": {"infrared_active_lines": 27, "strongest_line_cm-1": 827, "its_intensity_km_per_mol": 1110, "total_intensity_km_per_mol": 7178, "highest_polar_longitudinal_frequency_cm-1": 1099, "lines": [{"frequency_cm-1": 96, "symmetry": "Bg", "relative_intensity": null, "raman_active": true, "kinetic_energy": "Ca 62%"}, {"frequency_cm-1": 225, "symmetry": "Bu (⊥ b)", "relative_intensity": 33, "raman_active": false, "kinetic_energy": "O 45%, Mn 43%"}, {"frequency_cm-1": 421, "symmetry": "Bu (⊥ b)", "relative_intensity": 73, "raman_active": false, "kinetic_energy": "O 70%, Si 29%"}, {"frequency_cm-1": 435, "symmetry": "Au (∥ b)", "relative_intensity": 30, "raman_active": false, "kinetic_energy": "O 68%, Si 30%"}, {"frequency_cm-1": 827, "symmetry": "Bu (⊥ b)", "relative_intensity": 100, "raman_active": false, "kinetic_energy": "O 80%, Si 20%", "motion": "stretches Si–O"}, {"frequency_cm-1": 878, "symmetry": "Au (∥ b)", "relative_intensity": 29, "raman_active": false, "kinetic_energy": "O 81%, Si 19%", "motion": "stretches Si–O"}, {"frequency_cm-1": 921, "symmetry": "Au (∥ b)", "relative_intensity": 39, "raman_active": false, "kinetic_energy": "O 88%", "motion": "stretches Si–O"}, {"frequency_cm-1": 929, "symmetry": "Bu (⊥ b)", "relative_intensity": 80, "raman_active": false, "kinetic_energy": "O 65%, Si 35%", "motion": "stretches Si–O"}, {"frequency_cm-1": 1014, "symmetry": "Bu (⊥ b)", "relative_intensity": 71, "raman_active": false, "kinetic_energy": "O 57%, Si 43%", "motion": "stretches Si–O"}, {"frequency_cm-1": 1030, "symmetry": "Au (∥ b)", "relative_intensity": 51, "raman_active": false, "kinetic_energy": "O 57%, Si 43%", "motion": "stretches Si–O"}], "all_absorbing_lines_cm-1": [116, 130, 164, 198, 212, 225, 232, 263, 279, 287, 323, 340, 369, 383, 421, 435, 463, 472, 474, 587, 648, 827, 878, 921, 929, 1014, 1030], "their_relative_intensities": [7, 2, 8, 14, 3, 33, 2, 10, 0, 24, 16, 1, 14, 7, 73, 30, 3, 9, 4, 13, 4, 100, 29, 39, 80, 71, 51]}, "structure": {"cell": {"a": 9.952, "b": 9.127, "c": 5.287, "beta": 105.08}, "sites": [["Ca", "4e", 0, 0.1987, 0.25], ["Mn", "4e", 0, 0.5951, 0.25], ["Si", "8f", 0.2125, 0.092, 0.7619], ["O", "8f", 0.1206, 0.4067, 0.1548], ["O", "8f", 0.1367, 0.2434, 0.6703], ["O", "8f", 0.1519, 0.0191, 0.0012]], "relaxed_in": "r²SCAN+U (U = 1.7 eV on Mn)", "starting_structure": "a measured one from the Crystallography Open Database"}, "ground_state": {"method": "r²SCAN+U", "program": "dft", "energy_above_hull_meV_per_atom": 0, "magnetic_order": "antiferromagnetic"}, "notes_on_the_results": {"notes": ["Perturbation theory here doesn't take r²SCAN+U with spin, so the crystal was relaxed again in PBEsol+U, with a U of 3.9 eV on Mn. These results are for that crystal, and the structure that is given is the one from which it began. The new cell is 0.1% smaller, and its gap on the k-mesh is 3.37 eV.", "The Born charges, as means over directions and each element's atoms, are 2.48 for Ca, 2.40 for Mn, 3.23 for Si and −1.89 for O."]}, "run_times": {"this_property": ["PBEsol+U single point (20 atoms, 48 k-points, spin-polarised): 18 s on 4 vCPUs (AMD EPYC).", "PBEsol+U single point (20 atoms, 180 k-points, spin-polarised): 30 s on 16 vCPUs (Intel Xeon).", "PBEsol+U relaxation (20 atoms, 48 k-points, spin-polarised, 7 steps): 44 s on 16 vCPUs (AMD EPYC).", "PBEsol+U single point with band energies, 2 runs (20 atoms, 180 k-points, spin-polarised): 29 s (bands at 96 k-points) and 34 s (bands at 15 k-points) on 16 vCPUs (AMD EPYC).", "PBEsol+U DFPT Γ-point phonons, permittivity and Born charges with their ground state (20 atoms, 40 k-points, 256-point k-mesh for the field's response in a reduced basis, spin-polarised): 14 min on 16 vCPUs (Intel Xeon).", "Together these used 4.3 vCPU-hours."]}}